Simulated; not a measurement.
{"material": "amorphous InTaO₄ on GaN", "family": "amorphous insulators on GaN and silicon carbide", "design": {"channel": "GaN", "host": "In", "guest": "Ta", "share": 0.5, "nitrogen": 0}, "what": "one periodic stack of amorphous InTaO₄ and GaN(0001), with two interfaces", "formula": "Ga120In18Ta18H18N120O81", "method": "Quenched from the melt with the learned potential PET-MAD, and partly relaxed in r²SCAN with the channel's inner planes held. The barriers use this stack's line-up, HSE06 edges for the channel, and dielectric-dependent PBE0 edges for the vibrating glass. The channel is two mirrored halves, whose backs are capped with hydrogen and face each other across a gap.", "check_against_measurements": {"summary": "Barriers for holes were compared with 18 photoemission values from three groups, mostly of simple oxides on GaN. A change of insulator within one group's values was 0.63 eV off, against 1.03 eV for predicting no change, but among the metal oxides alone it was hardly better than predicting no change. Barriers for electrons failed the same check (1.6 eV off, no better than no change), and oxynitrides, the interface's own dipole and the other properties are unchecked.", "properties": {"barrier for holes": {"bar": "missed, with an error in a change of 0.63 eV, where 0.5 was allowed and predicting no change gives 1.03", "least_change_taken_as_resolved": "0.65 eV"}}, "failed": {"barrier for electrons": "an error in a change of 1.63 eV, against a bar of 0.50 and 1.60 for predicting no change"}}, "known_limit": "Against 12 measured cases on GaN and SiC, ten of this method's conduction edges were within about 0.8 eV, as often high as low. MgO's was about 3 eV too low, and that of an oxide of Al and Ti 1.5 eV too high. So a change in the barrier for electrons between insulators was no better than predicting none.", "caveats": ["By our own rule, a cell is partly crystallised if its cations' strongest Bragg peak is over half a perfect crystal's. Glassy ones have 0.15 to 0.4 of it, and some lie between.", "The hybrid's gaps of these glasses can miss those of real films by about 2 eV either way. Silica's is 9.9 eV against a measured 8.9 (Afanas'ev and Stesmans, 2000), and MgO's barriers on GaN are 2.3 eV for holes and 0.1 for electrons, against a measured 1.2 and 2.8 (Supardan and colleagues, 2019)."], "against_photoemission": "This very pair wasn't compared. In the check's Ta₂O₅ on GaN, the insulator's conduction edge over the channel's valence edge is 0.78 eV above one group's measured value, and the barrier for holes is 0.44 eV above one group's measured value. This design may miss by another amount.", "quench_ps": 13.8, "partly_crystallised": false, "strongest_bragg_peak_of_the_cations": 0.369, "barriers_ev": {"electrons": 0.238, "holes": 1.322}, "r2scan_gap_at_one_k_point_ev": 2.367, "largest_force_left_ev_angstrom": 0.115, "structure_from_learned_potential": {"lattice_angstrom": [[9.567, 5.524, 0.0], [-9.567, 5.524, 0.0], [0.0, 0.0, 45.792]], "sites_fractional": [["Ga", 0.0039, 0.5021, 0.6119], ["Ga", 0.1704, 0.8333, 0.6118], ["Ga", 0.0083, 0.0025, 0.6133], ["Ga", 0.1698, 0.3328, 0.6126], ["Ga", 0.3372, 0.6672, 0.6109], ["Ga", 0.3406, 0.17, 0.6123], ["Ga", 0.5032, 0.4987, 0.6112], ["Ga", 0.6687, 0.8309, 0.6137], ["Ga", 0.5, 0.0014, 0.6139], ["Ga", 0.6699, 0.3393, 0.6109], ["Ga", 0.8425, 0.6699, 0.6139], ["Ga", 0.8345, 0.1677, 0.6135], ["N", 0.1707, 0.6658, 0.5977], ["N", 0.3355, 0.0011, 0.5986], ["N", 0.1737, 0.1695, 0.5986], ["N", 0.3363, 0.5004, 0.5985], ["N", 0.5049, 0.8363, 0.599], ["N", 0.5039, 0.3357, 0.5968], ["N", 0.6727, 0.6668, 0.5994], ["N", 0.8356, 0.0009, 0.6], ["N", 0.6675, 0.1678, 0.5998], ["N", 0.8384, 0.5032, 0.5978], ["N", 0.0055, 0.8359, 0.5983], ["N", 0.0017, 0.3326, 0.5993], ["Ga", 0.1669, 0.6665, 0.5556], ["Ga", 0.3337, 0.0002, 0.5561], ["Ga", 0.1676, 0.1667, 0.5562], ["Ga", 0.3335, 0.4997, 0.5559], ["Ga", 0.5013, 0.8343, 0.5563], ["Ga", 0.5003, 0.3335, 0.5552], ["Ga", 0.6682, 0.667, 0.5565], ["Ga", 0.8337, 0.0, 0.5569], ["Ga", 0.6666, 0.1664, 0.5565], ["Ga", 0.8341, 0.5011, 0.5558], ["Ga", 0.0005, 0.8336, 0.5561], ["Ga", 0.0, 0.3331, 0.5564], ["N", 0.0, 0.5, 0.542], ["N", 0.1667, 0.8333, 0.542], ["N", 0.0, 0.0, 0.542], ["N", 0.1667, 0.3333, 0.542], ["N", 0.3333, 0.6667, 0.542], ["N", 0.3333, 0.1667, 0.542], ["N", 0.5, 0.5, 0.542], ["N", 0.6667, 0.8333, 0.542], ["N", 0.5, 0.0, 0.542], ["N", 0.6667, 0.3333, 0.542], ["N", 0.8333, 0.6667, 0.542], ["N", 0.8333, 0.1667, 0.542], ["Ga", 0.0, 0.5, 0.4993], ["Ga", 0.1667, 0.8333, 0.4993], ["Ga", 0.0, 0.0, 0.4993], ["Ga", 0.1667, 0.3333, 0.4993], ["Ga", 0.3333, 0.6667, 0.4993], ["Ga", 0.3333, 0.1667, 0.4993], ["Ga", 0.5, 0.5, 0.4993], ["Ga", 0.6667, 0.8333, 0.4993], ["Ga", 0.5, 0.0, 0.4993], ["Ga", 0.6667, 0.3333, 0.4993], ["Ga", 0.8333, 0.6667, 0.4993], ["Ga", 0.8333, 0.1667, 0.4993], ["N", 0.1667, 0.6667, 0.4853], ["N", 0.3333, 1.0, 0.4853], ["N", 0.1667, 0.1667, 0.4853], ["N", 0.3333, 0.5, 0.4853], ["N", 0.5, 0.8333, 0.4853], ["N", 0.5, 0.3333, 0.4853], ["N", 0.6667, 0.6667, 0.4853], ["N", 0.8333, 1.0, 0.4853], ["N", 0.6667, 0.1667, 0.4853], ["N", 0.8333, 0.5, 0.4853], ["N", 0.0, 0.8333, 0.4853], ["N", 1.0, 0.3333, 0.4853], ["Ga", 0.1667, 0.6667, 0.4426], ["Ga", 0.3333, 1.0, 0.4426], ["Ga", 0.1667, 0.1667, 0.4426], ["Ga", 0.3333, 0.5, 0.4426], ["Ga", 0.5, 0.8333, 0.4426], ["Ga", 0.5, 0.3333, 0.4426], ["Ga", 0.6667, 0.6667, 0.4426], ["Ga", 0.8333, 1.0, 0.4426], ["Ga", 0.6667, 0.1667, 0.4426], ["Ga", 0.8333, 0.5, 0.4426], ["Ga", 0.0, 0.8333, 0.4426], ["Ga", 1.0, 0.3333, 0.4426], ["N", 0.0, 0.5, 0.4286], ["N", 0.1667, 0.8333, 0.4286], ["N", 0.0, 0.0, 0.4286], ["N", 0.1667, 0.3333, 0.4286], ["N", 0.3333, 0.6667, 0.4286], ["N", 0.3333, 0.1667, 0.4286], ["N", 0.5, 0.5, 0.4286], ["N", 0.6667, 0.8333, 0.4286], ["N", 0.5, 0.0, 0.4286], ["N", 0.6667, 0.3333, 0.4286], ["N", 0.8333, 0.6667, 0.4286], ["N", 0.8333, 0.1667, 0.4286], ["Ga", 0.0, 0.5, 0.3859], ["Ga", 0.1667, 0.8333, 0.3859], ["Ga", 0.0, 0.0, 0.3859], ["Ga", 0.1667, 0.3333, 0.3859], ["Ga", 0.3333, 0.6667, 0.3859], ["Ga", 0.3333, 0.1667, 0.3859], ["Ga", 0.5, 0.5, 0.3859], ["Ga", 0.6667, 0.8333, 0.3859], ["Ga", 0.5, 0.0, 0.3859], ["Ga", 0.6667, 0.3333, 0.3859], ["Ga", 0.8333, 0.6667, 0.3859], ["Ga", 0.8333, 0.1667, 0.3859], ["N", 0.1667, 0.6667, 0.3719], ["N", 0.3333, 1.0, 0.3719], ["N", 0.1667, 0.1667, 0.3719], ["N", 0.3333, 0.5, 0.3719], ["N", 0.5, 0.8333, 0.3719], ["N", 0.5, 0.3333, 0.3719], ["N", 0.6667, 0.6667, 0.3719], ["N", 0.8333, 1.0, 0.3719], ["N", 0.6667, 0.1667, 0.3719], ["N", 0.8333, 0.5, 0.3719], ["N", 0.0, 0.8333, 0.3719], ["N", 1.0, 0.3333, 0.3719], ["H", 0.3333, 1.0, 0.3496], ["H", 0.1667, 0.1667, 0.3496], ["H", 0.3333, 0.5, 0.3496], ["H", 0.5, 0.8333, 0.3496], ["H", 0.6667, 0.6667, 0.3496], ["H", 0.6667, 0.1667, 0.3496], ["H", 0.8333, 0.5, 0.3496], ["H", 0.0, 0.8333, 0.3496], ["H", 1.0, 0.3333, 0.3496], ["Ga", 0.0033, 0.4987, 0.9991], ["Ga", 0.167, 0.8307, 0.9979], ["Ga", 0.0011, 0.9987, 0.9977], ["Ga", 0.164, 0.3286, 0.0003], ["Ga", 0.327, 0.6559, 0.0007], ["Ga", 0.3328, 0.1638, 0.0009], ["Ga", 0.4992, 0.4959, 0.0026], ["Ga", 0.6682, 0.8318, 0.0005], ["Ga", 0.5006, 0.9955, 0.0018], ["Ga", 0.6625, 0.3247, 0.9981], ["Ga", 0.8327, 0.6651, 0.9996], ["Ga", 0.834, 0.1626, 0.0019], ["N", 0.1653, 0.6641, 0.0142], ["N", 0.3324, 0.996, 0.0141], ["N", 0.1651, 0.1632, 0.0139], ["N", 0.3311, 0.4932, 0.0149], ["N", 0.4974, 0.8247, 0.0137], ["N", 0.5016, 0.33, 0.0144], ["N", 0.6683, 0.6657, 0.0146], ["N", 0.8345, 0.9952, 0.0143], ["N", 0.6668, 0.1635, 0.0149], ["N", 0.8318, 0.4956, 0.0118], ["N", 0.9995, 0.8318, 0.0129], ["N", 0.0009, 0.3335, 0.0146], ["Ga", 0.1662, 0.6667, 0.0564], ["Ga", 0.3326, 0.9989, 0.0564], ["Ga", 0.166, 0.166, 0.0564], ["Ga", 0.3327, 0.4991, 0.0571], ["Ga", 0.4998, 0.8319, 0.0565], ["Ga", 0.5007, 0.3325, 0.0567], ["Ga", 0.6678, 0.6672, 0.0569], ["Ga", 0.8341, 0.9992, 0.0566], ["Ga", 0.6668, 0.1669, 0.0569], ["Ga", 0.8331, 0.4992, 0.0555], ["Ga", 0.0004, 0.8337, 0.0557], ["Ga", 0.0006, 0.3341, 0.0567], ["N", 0.0, 0.5, 0.0707], ["N", 0.1667, 0.8333, 0.0707], ["N", 0.0, 0.0, 0.0707], ["N", 0.1667, 0.3333, 0.0707], ["N", 0.3333, 0.6667, 0.0707], ["N", 0.3333, 0.1667, 0.0707], ["N", 0.5, 0.5, 0.0707], ["N", 0.6667, 0.8333, 0.0707], ["N", 0.5, 0.0, 0.0707], ["N", 0.6667, 0.3333, 0.0707], ["N", 0.8333, 0.6667, 0.0707], ["N", 0.8333, 0.1667, 0.0707], ["Ga", 0.0, 0.5, 0.1134], ["Ga", 0.1667, 0.8333, 0.1134], ["Ga", 0.0, 0.0, 0.1134], ["Ga", 0.1667, 0.3333, 0.1134], ["Ga", 0.3333, 0.6667, 0.1134], ["Ga", 0.3333, 0.1667, 0.1134], ["Ga", 0.5, 0.5, 0.1134], ["Ga", 0.6667, 0.8333, 0.1134], ["Ga", 0.5, 0.0, 0.1134], ["Ga", 0.6667, 0.3333, 0.1134], ["Ga", 0.8333, 0.6667, 0.1134], ["Ga", 0.8333, 0.1667, 0.1134], ["N", 0.1667, 0.6667, 0.1274], ["N", 0.3333, 1.0, 0.1274], ["N", 0.1667, 0.1667, 0.1274], ["N", 0.3333, 0.5, 0.1274], ["N", 0.5, 0.8333, 0.1274], ["N", 0.5, 0.3333, 0.1274], ["N", 0.6667, 0.6667, 0.1274], ["N", 0.8333, 1.0, 0.1274], ["N", 0.6667, 0.1667, 0.1274], ["N", 0.8333, 0.5, 0.1274], ["N", 0.0, 0.8333, 0.1274], ["N", 1.0, 0.3333, 0.1274], ["Ga", 0.1667, 0.6667, 0.1702], ["Ga", 0.3333, 1.0, 0.1702], ["Ga", 0.1667, 0.1667, 0.1702], ["Ga", 0.3333, 0.5, 0.1702], ["Ga", 0.5, 0.8333, 0.1702], ["Ga", 0.5, 0.3333, 0.1702], ["Ga", 0.6667, 0.6667, 0.1702], ["Ga", 0.8333, 1.0, 0.1702], ["Ga", 0.6667, 0.1667, 0.1702], ["Ga", 0.8333, 0.5, 0.1702], ["Ga", 0.0, 0.8333, 0.1702], ["Ga", 1.0, 0.3333, 0.1702], ["N", 0.0, 0.5, 0.1841], ["N", 0.1667, 0.8333, 0.1841], ["N", 0.0, 0.0, 0.1841], ["N", 0.1667, 0.3333, 0.1841], ["N", 0.3333, 0.6667, 0.1841], ["N", 0.3333, 0.1667, 0.1841], ["N", 0.5, 0.5, 0.1841], ["N", 0.6667, 0.8333, 0.1841], ["N", 0.5, 0.0, 0.1841], ["N", 0.6667, 0.3333, 0.1841], ["N", 0.8333, 0.6667, 0.1841], ["N", 0.8333, 0.1667, 0.1841], ["Ga", 0.0, 0.5, 0.2269], ["Ga", 0.1667, 0.8333, 0.2269], ["Ga", 0.0, 0.0, 0.2269], ["Ga", 0.1667, 0.3333, 0.2269], ["Ga", 0.3333, 0.6667, 0.2269], ["Ga", 0.3333, 0.1667, 0.2269], ["Ga", 0.5, 0.5, 0.2269], ["Ga", 0.6667, 0.8333, 0.2269], ["Ga", 0.5, 0.0, 0.2269], ["Ga", 0.6667, 0.3333, 0.2269], ["Ga", 0.8333, 0.6667, 0.2269], ["Ga", 0.8333, 0.1667, 0.2269], ["N", 0.1667, 0.6667, 0.2408], ["N", 0.3333, 1.0, 0.2408], ["N", 0.1667, 0.1667, 0.2408], ["N", 0.3333, 0.5, 0.2408], ["N", 0.5, 0.8333, 0.2408], ["N", 0.5, 0.3333, 0.2408], ["N", 0.6667, 0.6667, 0.2408], ["N", 0.8333, 1.0, 0.2408], ["N", 0.6667, 0.1667, 0.2408], ["N", 0.8333, 0.5, 0.2408], ["N", 0.0, 0.8333, 0.2408], ["N", 1.0, 0.3333, 0.2408], ["H", 0.3333, 1.0, 0.2631], ["H", 0.1667, 0.1667, 0.2631], ["H", 0.3333, 0.5, 0.2631], ["H", 0.5, 0.8333, 0.2631], ["H", 0.6667, 0.6667, 0.2631], ["H", 0.6667, 0.1667, 0.2631], ["H", 0.8333, 0.5, 0.2631], ["H", 0.0, 0.8333, 0.2631], ["H", 1.0, 0.3333, 0.2631], ["O", 0.4012, 0.2034, 0.6504], ["O", 0.3183, 0.512, 0.702], ["O", 0.5658, 0.6806, 0.8562], ["In", 0.0001, 0.097, 0.7496], ["O", 0.0537, 0.2776, 0.8526], ["Ta", 0.4065, 0.1666, 0.8689], ["O", 0.8216, 0.6682, 0.9577], ["O", 0.2473, 0.6349, 0.9053], ["In", 0.826, 0.3042, 0.9378], ["O", 0.7241, 0.1229, 0.8338], ["O", 0.5247, 0.5237, 0.9632], ["O", 0.841, 0.4879, 0.9104], ["In", 0.1884, 0.1739, 0.9337], ["O", 0.8534, 0.1636, 0.963], ["In", 0.5893, 0.5501, 0.7486], ["O", 0.8052, 0.6335, 0.7643], ["In", 0.4732, 0.9875, 0.82], ["O", 0.9483, 0.3566, 0.8051], ["Ta", 0.779, 0.7915, 0.8659], ["O", 0.9422, 0.4911, 0.7034], ["Ta", 0.0247, 0.6691, 0.6767], ["O", 0.4002, 0.0777, 0.7407], ["O", 0.3381, 0.1698, 0.9612], ["O", 0.0032, 0.1014, 0.8159], ["O", 0.4698, 0.9808, 0.654], ["O", 0.3068, 0.6265, 0.9605], ["O", 0.2382, 0.1515, 0.8534], ["Ta", 0.257, 0.0112, 0.7676], ["O", 0.3001, 0.1544, 0.7917], ["O", 0.5844, 0.2436, 0.8939], ["O", 0.0083, 0.3655, 0.9102], ["O", 0.0766, 0.6367, 0.7613], ["O", 0.674, 0.8193, 0.6541], ["Ta", 0.7616, 0.2924, 0.8136], ["In", 0.8546, 0.0002, 0.6711], ["In", 0.1553, 0.6759, 0.8048], ["O", 0.5321, 0.3417, 0.7595], ["O", 0.3432, 0.2728, 0.6995], ["O", 0.7922, 0.8097, 0.907], ["In", 0.4685, 0.3395, 0.8077], ["O", 0.1751, 0.3333, 0.6525], ["Ta", 0.2121, 0.3286, 0.6914], ["O", 0.4056, 0.9169, 0.9091], ["O", 0.5082, 0.9851, 0.9621], ["O", 0.7935, 0.3827, 0.7501], ["Ta", 0.1263, 0.3356, 0.8104], ["Ta", 0.605, 0.2258, 0.7443], ["O", 0.2583, 0.7186, 0.8459], ["In", 0.773, 0.9807, 0.8116], ["O", 0.0297, 0.1076, 0.8993], ["Ta", 0.7972, 0.6368, 0.8078], ["O", 0.01, 0.0166, 0.9573], ["O", 0.9781, 0.6863, 0.8129], ["In", 0.849, 0.0156, 0.9323], ["In", 0.5224, 0.6477, 0.6808], ["O", 0.998, 0.5042, 0.6522], ["O", 0.6799, 0.3673, 0.651], ["In", 0.9971, 0.6719, 0.9356], ["Ta", 0.6513, 0.6534, 0.9379], ["O", 0.2889, 0.889, 0.7924], ["In", 0.8176, 0.3289, 0.6753], ["Ta", 0.2566, 0.7902, 0.8832], ["O", 0.6503, 0.2912, 0.9579], ["Ta", 0.0459, 0.082, 0.8575], ["O", 0.0848, 0.9695, 0.7524], ["Ta", 0.3636, 0.8178, 0.6757], ["O", 0.5028, 0.3759, 0.861], ["O", 0.6254, 0.5244, 0.9068], ["O", 0.3573, 0.9771, 0.859], ["O", 0.3571, 0.6765, 0.6519], ["O", 0.122, 0.2779, 0.7727], ["O", 0.3201, 0.1283, 0.906], ["O", 0.041, 0.2064, 0.7103], ["O", 0.0109, 0.4953, 0.9576], ["O", 0.1605, 0.8191, 0.9587], ["In", 0.4556, 0.8057, 0.9383], ["O", 0.9797, 0.8864, 0.859], ["O", 0.5075, 0.8242, 0.7011], ["O", 0.5466, 0.8569, 0.8084], ["O", 0.1652, 0.3334, 0.9597], ["O", 0.6213, 0.2811, 0.7026], ["O", 0.754, 0.1162, 0.9097], ["O", 0.0232, 0.0162, 0.6525], ["O", 0.5675, 0.5559, 0.7962], ["O", 0.0864, 0.7602, 0.8949], ["O", 0.5661, 0.7264, 0.7503], ["O", 0.6346, 0.1669, 0.7841], ["O", 0.2349, 0.5444, 0.802], ["O", 0.813, 0.9781, 0.8599], ["In", 0.866, 0.2188, 0.8739], ["Ta", 0.7096, 0.4368, 0.881], ["O", 0.8044, 0.3658, 0.8557], ["O", 0.771, 0.6066, 0.855], ["O", 0.5201, 0.1941, 0.8306], ["O", 0.2762, 0.3957, 0.9094], ["O", 0.7992, 0.9281, 0.7126], ["Ta", 0.5162, 0.3429, 0.6764], ["In", 0.4442, 0.5131, 0.8834], ["In", 0.4674, 0.1169, 0.9363], ["O", 0.9552, 0.7169, 0.7111], ["O", 0.6334, 0.0691, 0.7317], ["O", 0.8235, 0.1643, 0.6552], ["O", 0.1837, 0.8024, 0.651], ["O", 0.5031, 0.4854, 0.6518], ["O", 0.7822, 0.7946, 0.8179], ["In", 0.4504, 0.6394, 0.815], ["O", 0.3131, 0.3915, 0.8232], ["O", 0.5929, 0.5265, 0.7037], ["O", 0.895, 0.6833, 0.6526], ["O", 0.2078, 0.7477, 0.7003], ["Ta", 0.6533, 0.9083, 0.7352], ["Ta", 0.921, 0.5768, 0.74], ["Ta", 0.1758, 0.4709, 0.9306], ["O", 0.6738, 0.831, 0.9587], ["O", 0.7972, 0.0017, 0.7665], ["O", 0.7107, 0.4344, 0.8091], ["O", 0.515, 0.6807, 0.916]]}, "structure_after_r2scan": {"lattice_angstrom": [[9.567, 5.524, 0.0], [-9.567, 5.524, 0.0], [0.0, 0.0, 45.792]], "sites_fractional": [["Ga", 0.0023, 0.5024, 0.6124], ["Ga", 0.1682, 0.8337, 0.6115], ["Ga", 0.0063, 0.0035, 0.6136], ["Ga", 0.1686, 0.3337, 0.6123], ["Ga", 0.3356, 0.6677, 0.6107], ["Ga", 0.3385, 0.1702, 0.6121], ["Ga", 0.502, 0.4996, 0.6109], ["Ga", 0.6674, 0.8315, 0.6135], ["Ga", 0.4983, 0.0014, 0.6136], ["Ga", 0.6677, 0.3395, 0.6112], ["Ga", 0.8408, 0.6704, 0.6134], ["Ga", 0.8327, 0.1682, 0.6134], ["N", 0.1687, 0.6658, 0.5978], ["N", 0.3339, 0.0016, 0.5985], ["N", 0.1718, 0.1699, 0.5986], ["N", 0.3353, 0.5012, 0.5983], ["N", 0.5035, 0.8367, 0.5988], ["N", 0.5025, 0.3361, 0.5968], ["N", 0.6715, 0.6675, 0.5992], ["N", 0.8342, 0.0016, 0.5999], ["N", 0.6659, 0.1685, 0.5998], ["N", 0.8369, 0.5031, 0.5981], ["N", 0.0039, 0.837, 0.5983], ["N", 0.0004, 0.3335, 0.5994], ["Ga", 0.1665, 0.6663, 0.5556], ["Ga", 0.3335, 0.0003, 0.556], ["Ga", 0.1673, 0.1667, 0.5562], ["Ga", 0.3334, 0.4999, 0.5557], ["Ga", 0.5011, 0.8345, 0.5562], ["Ga", 0.5002, 0.3335, 0.5552], ["Ga", 0.6681, 0.6672, 0.5564], ["Ga", 0.8335, 0.0002, 0.5568], ["Ga", 0.6664, 0.1666, 0.5565], ["Ga", 0.834, 0.501, 0.5559], ["Ga", 0.0003, 0.834, 0.5561], ["Ga", 0.9998, 0.3333, 0.5564], ["N", 0.0, 0.5, 0.542], ["N", 0.1667, 0.8333, 0.542], ["N", 0.0, 0.0, 0.542], ["N", 0.1667, 0.3333, 0.542], ["N", 0.3333, 0.6667, 0.542], ["N", 0.3333, 0.1667, 0.542], ["N", 0.5, 0.5, 0.542], ["N", 0.6667, 0.8333, 0.542], ["N", 0.5, 0.0, 0.542], ["N", 0.6667, 0.3333, 0.542], ["N", 0.8333, 0.6667, 0.542], ["N", 0.8333, 0.1667, 0.542], ["Ga", 0.0, 0.5, 0.4993], ["Ga", 0.1667, 0.8333, 0.4993], ["Ga", 0.0, 0.0, 0.4993], ["Ga", 0.1667, 0.3333, 0.4993], ["Ga", 0.3333, 0.6667, 0.4993], ["Ga", 0.3333, 0.1667, 0.4993], ["Ga", 0.5, 0.5, 0.4993], ["Ga", 0.6667, 0.8333, 0.4993], ["Ga", 0.5, 0.0, 0.4993], ["Ga", 0.6667, 0.3333, 0.4993], ["Ga", 0.8333, 0.6667, 0.4993], ["Ga", 0.8333, 0.1667, 0.4993], ["N", 0.1667, 0.6667, 0.4853], ["N", 0.3333, 1.0, 0.4853], ["N", 0.1667, 0.1667, 0.4853], ["N", 0.3333, 0.5, 0.4853], ["N", 0.5, 0.8333, 0.4853], ["N", 0.5, 0.3333, 0.4853], ["N", 0.6667, 0.6667, 0.4853], ["N", 0.8333, 1.0, 0.4853], ["N", 0.6667, 0.1667, 0.4853], ["N", 0.8333, 0.5, 0.4853], ["N", 0.0, 0.8333, 0.4853], ["N", 1.0, 0.3333, 0.4853], ["Ga", 0.1667, 0.6667, 0.4426], ["Ga", 0.3333, 1.0, 0.4426], ["Ga", 0.1667, 0.1667, 0.4426], ["Ga", 0.3333, 0.5, 0.4426], ["Ga", 0.5, 0.8333, 0.4426], ["Ga", 0.5, 0.3333, 0.4426], ["Ga", 0.6667, 0.6667, 0.4426], ["Ga", 0.8333, 1.0, 0.4426], ["Ga", 0.6667, 0.1667, 0.4426], ["Ga", 0.8333, 0.5, 0.4426], ["Ga", 0.0, 0.8333, 0.4426], ["Ga", 1.0, 0.3333, 0.4426], ["N", 0.0, 0.5, 0.4286], ["N", 0.1667, 0.8333, 0.4286], ["N", 0.0, 0.0, 0.4286], ["N", 0.1667, 0.3333, 0.4286], ["N", 0.3333, 0.6667, 0.4286], ["N", 0.3333, 0.1667, 0.4286], ["N", 0.5, 0.5, 0.4286], ["N", 0.6667, 0.8333, 0.4286], ["N", 0.5, 0.0, 0.4286], ["N", 0.6667, 0.3333, 0.4286], ["N", 0.8333, 0.6667, 0.4286], ["N", 0.8333, 0.1667, 0.4286], ["Ga", 0.0, 0.5, 0.3859], ["Ga", 0.1667, 0.8333, 0.3859], ["Ga", 0.0, 0.0, 0.3859], ["Ga", 0.1667, 0.3333, 0.3859], ["Ga", 0.3333, 0.6667, 0.3859], ["Ga", 0.3333, 0.1667, 0.3859], ["Ga", 0.5, 0.5, 0.3859], ["Ga", 0.6667, 0.8333, 0.3859], ["Ga", 0.5, 0.0, 0.3859], ["Ga", 0.6667, 0.3333, 0.3859], ["Ga", 0.8333, 0.6667, 0.3859], ["Ga", 0.8333, 0.1667, 0.3859], ["N", 0.1667, 0.6667, 0.3719], ["N", 0.3333, 1.0, 0.3719], ["N", 0.1667, 0.1667, 0.3719], ["N", 0.3333, 0.5, 0.3719], ["N", 0.5, 0.8333, 0.3719], ["N", 0.5, 0.3333, 0.3719], ["N", 0.6667, 0.6667, 0.3719], ["N", 0.8333, 1.0, 0.3719], ["N", 0.6667, 0.1667, 0.3719], ["N", 0.8333, 0.5, 0.3719], ["N", 0.0, 0.8333, 0.3719], ["N", 1.0, 0.3333, 0.3719], ["H", 0.3333, 1.0, 0.3496], ["H", 0.1667, 0.1667, 0.3496], ["H", 0.3333, 0.5, 0.3496], ["H", 0.5, 0.8333, 0.3496], ["H", 0.6667, 0.6667, 0.3496], ["H", 0.6667, 0.1667, 0.3496], ["H", 0.8333, 0.5, 0.3496], ["H", 0.0, 0.8333, 0.3496], ["H", 1.0, 0.3333, 0.3496], ["Ga", 0.0002, 0.5009, 0.9995], ["Ga", 0.1646, 0.8323, 0.9981], ["Ga", 0.9982, 0.0006, 0.9978], ["Ga", 0.1618, 0.3311, 0.0004], ["Ga", 0.324, 0.6576, 0.0012], ["Ga", 0.3299, 0.1658, 0.0009], ["Ga", 0.4971, 0.4979, 0.0027], ["Ga", 0.6658, 0.8344, 0.0011], ["Ga", 0.498, 0.9979, 0.0017], ["Ga", 0.6595, 0.3264, 0.9986], ["Ga", 0.8297, 0.6672, 0.9997], ["Ga", 0.8321, 0.1651, 0.0021], ["N", 0.1628, 0.6659, 0.0145], ["N", 0.33, 0.9981, 0.0141], ["N", 0.1625, 0.1654, 0.0139], ["N", 0.3292, 0.4951, 0.0149], ["N", 0.4948, 0.827, 0.0137], ["N", 0.499, 0.332, 0.0144], ["N", 0.6658, 0.6676, 0.0148], ["N", 0.8327, 0.9979, 0.0144], ["N", 0.6644, 0.1651, 0.0149], ["N", 0.8291, 0.4977, 0.012], ["N", 0.9973, 0.8336, 0.0128], ["N", 0.9988, 0.3357, 0.0146], ["Ga", 0.1658, 0.6669, 0.0566], ["Ga", 0.3322, 0.9992, 0.0565], ["Ga", 0.1656, 0.1663, 0.0564], ["Ga", 0.3324, 0.4992, 0.0572], ["Ga", 0.4993, 0.8324, 0.0567], ["Ga", 0.5003, 0.3327, 0.0568], ["Ga", 0.6674, 0.6673, 0.057], ["Ga", 0.8341, 0.9997, 0.0568], ["Ga", 0.6664, 0.1669, 0.057], ["Ga", 0.8327, 0.4995, 0.0557], ["Ga", 0.0, 0.834, 0.0558], ["Ga", 0.0004, 0.3344, 0.0568], ["N", 0.0, 0.5, 0.0707], ["N", 0.1667, 0.8333, 0.0707], ["N", 0.0, 0.0, 0.0707], ["N", 0.1667, 0.3333, 0.0707], ["N", 0.3333, 0.6667, 0.0707], ["N", 0.3333, 0.1667, 0.0707], ["N", 0.5, 0.5, 0.0707], ["N", 0.6667, 0.8333, 0.0707], ["N", 0.5, 0.0, 0.0707], ["N", 0.6667, 0.3333, 0.0707], ["N", 0.8333, 0.6667, 0.0707], ["N", 0.8333, 0.1667, 0.0707], ["Ga", 0.0, 0.5, 0.1134], ["Ga", 0.1667, 0.8333, 0.1134], ["Ga", 0.0, 0.0, 0.1134], ["Ga", 0.1667, 0.3333, 0.1134], ["Ga", 0.3333, 0.6667, 0.1134], ["Ga", 0.3333, 0.1667, 0.1134], ["Ga", 0.5, 0.5, 0.1134], ["Ga", 0.6667, 0.8333, 0.1134], ["Ga", 0.5, 0.0, 0.1134], ["Ga", 0.6667, 0.3333, 0.1134], ["Ga", 0.8333, 0.6667, 0.1134], ["Ga", 0.8333, 0.1667, 0.1134], ["N", 0.1667, 0.6667, 0.1274], ["N", 0.3333, 1.0, 0.1274], ["N", 0.1667, 0.1667, 0.1274], ["N", 0.3333, 0.5, 0.1274], ["N", 0.5, 0.8333, 0.1274], ["N", 0.5, 0.3333, 0.1274], ["N", 0.6667, 0.6667, 0.1274], ["N", 0.8333, 1.0, 0.1274], ["N", 0.6667, 0.1667, 0.1274], ["N", 0.8333, 0.5, 0.1274], ["N", 0.0, 0.8333, 0.1274], ["N", 1.0, 0.3333, 0.1274], ["Ga", 0.1667, 0.6667, 0.1702], ["Ga", 0.3333, 1.0, 0.1702], ["Ga", 0.1667, 0.1667, 0.1702], ["Ga", 0.3333, 0.5, 0.1702], ["Ga", 0.5, 0.8333, 0.1702], ["Ga", 0.5, 0.3333, 0.1702], ["Ga", 0.6667, 0.6667, 0.1702], ["Ga", 0.8333, 1.0, 0.1702], ["Ga", 0.6667, 0.1667, 0.1702], ["Ga", 0.8333, 0.5, 0.1702], ["Ga", 0.0, 0.8333, 0.1702], ["Ga", 1.0, 0.3333, 0.1702], ["N", 0.0, 0.5, 0.1841], ["N", 0.1667, 0.8333, 0.1841], ["N", 0.0, 0.0, 0.1841], ["N", 0.1667, 0.3333, 0.1841], ["N", 0.3333, 0.6667, 0.1841], ["N", 0.3333, 0.1667, 0.1841], ["N", 0.5, 0.5, 0.1841], ["N", 0.6667, 0.8333, 0.1841], ["N", 0.5, 0.0, 0.1841], ["N", 0.6667, 0.3333, 0.1841], ["N", 0.8333, 0.6667, 0.1841], ["N", 0.8333, 0.1667, 0.1841], ["Ga", 0.0, 0.5, 0.2269], ["Ga", 0.1667, 0.8333, 0.2269], ["Ga", 0.0, 0.0, 0.2269], ["Ga", 0.1667, 0.3333, 0.2269], ["Ga", 0.3333, 0.6667, 0.2269], ["Ga", 0.3333, 0.1667, 0.2269], ["Ga", 0.5, 0.5, 0.2269], ["Ga", 0.6667, 0.8333, 0.2269], ["Ga", 0.5, 0.0, 0.2269], ["Ga", 0.6667, 0.3333, 0.2269], ["Ga", 0.8333, 0.6667, 0.2269], ["Ga", 0.8333, 0.1667, 0.2269], ["N", 0.1667, 0.6667, 0.2408], ["N", 0.3333, 1.0, 0.2408], ["N", 0.1667, 0.1667, 0.2408], ["N", 0.3333, 0.5, 0.2408], ["N", 0.5, 0.8333, 0.2408], ["N", 0.5, 0.3333, 0.2408], ["N", 0.6667, 0.6667, 0.2408], ["N", 0.8333, 1.0, 0.2408], ["N", 0.6667, 0.1667, 0.2408], ["N", 0.8333, 0.5, 0.2408], ["N", 0.0, 0.8333, 0.2408], ["N", 1.0, 0.3333, 0.2408], ["H", 0.3333, 1.0, 0.2631], ["H", 0.1667, 0.1667, 0.2631], ["H", 0.3333, 0.5, 0.2631], ["H", 0.5, 0.8333, 0.2631], ["H", 0.6667, 0.6667, 0.2631], ["H", 0.6667, 0.1667, 0.2631], ["H", 0.8333, 0.5, 0.2631], ["H", 0.0, 0.8333, 0.2631], ["H", 1.0, 0.3333, 0.2631], ["O", 0.3924, 0.2065, 0.6505], ["O", 0.312, 0.5167, 0.7022], ["O", 0.5484, 0.6915, 0.8564], ["In", 0.9788, 0.1032, 0.7489], ["O", 0.035, 0.2842, 0.8528], ["Ta", 0.3896, 0.1758, 0.869], ["O", 0.8142, 0.6732, 0.9579], ["O", 0.2352, 0.6438, 0.9061], ["In", 0.8171, 0.3104, 0.938], ["O", 0.7069, 0.1334, 0.8337], ["O", 0.5177, 0.5281, 0.9632], ["O", 0.8285, 0.4948, 0.9102], ["In", 0.1782, 0.1778, 0.9341], ["O", 0.8448, 0.1687, 0.9629], ["In", 0.5669, 0.553, 0.7488], ["O", 0.7846, 0.6376, 0.764], ["In", 0.4536, 0.9962, 0.8193], ["O", 0.9315, 0.3659, 0.8052], ["Ta", 0.7602, 0.7993, 0.8662], ["O", 0.9222, 0.4903, 0.704], ["Ta", 0.0155, 0.6684, 0.6771], ["O", 0.3763, 0.083, 0.7418], ["O", 0.3309, 0.1739, 0.9613], ["O", 0.9863, 0.1112, 0.816], ["O", 0.463, 0.9814, 0.6534], ["O", 0.2957, 0.6275, 0.9611], ["O", 0.2211, 0.1601, 0.8537], ["Ta", 0.2311, 0.014, 0.7683], ["O", 0.2765, 0.1591, 0.7918], ["O", 0.5695, 0.2542, 0.894], ["O", 0.9976, 0.3725, 0.9102], ["O", 0.0544, 0.638, 0.7614], ["O", 0.6708, 0.821, 0.654], ["Ta", 0.7432, 0.3014, 0.8128], ["In", 0.8492, 0.001, 0.6715], ["In", 0.1334, 0.6797, 0.8051], ["O", 0.5103, 0.3455, 0.76], ["O", 0.3346, 0.2774, 0.6993], ["O", 0.7808, 0.8212, 0.9071], ["In", 0.4465, 0.3449, 0.8079], ["O", 0.1736, 0.3384, 0.6522], ["Ta", 0.2044, 0.334, 0.6913], ["O", 0.3951, 0.9254, 0.9085], ["O", 0.4979, 0.9884, 0.9618], ["O", 0.7715, 0.3835, 0.7519], ["Ta", 0.1049, 0.3395, 0.8102], ["Ta", 0.5807, 0.2271, 0.7449], ["O", 0.24, 0.7235, 0.8462], ["In", 0.7538, 0.9888, 0.8119], ["O", 0.0161, 0.1139, 0.8996], ["Ta", 0.7761, 0.6442, 0.8078], ["O", 0.0015, 0.0202, 0.9574], ["O", 0.9575, 0.694, 0.8125], ["In", 0.8386, 0.0223, 0.9325], ["In", 0.516, 0.6519, 0.6803], ["O", 0.9919, 0.5032, 0.653], ["O", 0.672, 0.3644, 0.6515], ["In", 0.9888, 0.6771, 0.936], ["Ta", 0.6438, 0.6632, 0.9389], ["O", 0.266, 0.8934, 0.793], ["In", 0.8109, 0.3274, 0.6756], ["Ta", 0.2427, 0.7991, 0.883], ["O", 0.6419, 0.2951, 0.9583], ["Ta", 0.0289, 0.0899, 0.858], ["O", 0.0605, 0.9731, 0.7525], ["Ta", 0.3529, 0.8185, 0.6749], ["O", 0.4858, 0.3844, 0.8612], ["O", 0.6168, 0.5392, 0.9062], ["O", 0.3402, 0.9847, 0.8589], ["O", 0.3521, 0.6779, 0.6517], ["O", 0.0998, 0.2838, 0.7723], ["O", 0.3051, 0.1306, 0.9062], ["O", 0.0304, 0.2137, 0.7094], ["O", 0.002, 0.4992, 0.9579], ["O", 0.1577, 0.8192, 0.9588], ["In", 0.4344, 0.808, 0.938], ["O", 0.9612, 0.8947, 0.8588], ["O", 0.4992, 0.827, 0.7004], ["O", 0.5271, 0.8645, 0.8087], ["O", 0.1563, 0.337, 0.9597], ["O", 0.606, 0.2819, 0.7035], ["O", 0.7408, 0.1251, 0.9099], ["O", 0.0184, 0.0191, 0.6527], ["O", 0.5477, 0.5627, 0.7965], ["O", 0.0737, 0.7694, 0.8953], ["O", 0.5476, 0.7319, 0.7509], ["O", 0.6093, 0.1681, 0.7847], ["O", 0.2154, 0.5508, 0.8019], ["O", 0.7952, 0.9866, 0.8601], ["In", 0.8465, 0.2267, 0.8735], ["Ta", 0.6957, 0.4462, 0.8813], ["O", 0.7876, 0.3749, 0.855], ["O", 0.7535, 0.6159, 0.8546], ["O", 0.4997, 0.2016, 0.8307], ["O", 0.264, 0.4012, 0.9095], ["O", 0.7888, 0.9418, 0.7135], ["Ta", 0.5076, 0.3457, 0.6763], ["In", 0.4318, 0.5241, 0.8841], ["In", 0.4594, 0.123, 0.9359], ["O", 0.9433, 0.718, 0.7109], ["O", 0.6039, 0.0654, 0.733], ["O", 0.8179, 0.1646, 0.655], ["O", 0.1774, 0.8027, 0.6509], ["O", 0.5007, 0.4899, 0.6515], ["O", 0.7626, 0.8027, 0.818], ["In", 0.43, 0.6472, 0.8151], ["O", 0.2925, 0.3981, 0.8227], ["O", 0.5842, 0.5302, 0.7039], ["O", 0.889, 0.6836, 0.6524], ["O", 0.1981, 0.7474, 0.7002], ["Ta", 0.6354, 0.9124, 0.7354], ["Ta", 0.8987, 0.5779, 0.7404], ["Ta", 0.1647, 0.4757, 0.9309], ["O", 0.6716, 0.8366, 0.9596], ["O", 0.7776, 0.009, 0.7668], ["O", 0.6899, 0.4412, 0.8092], ["O", 0.5046, 0.6891, 0.9171]]}, "definitions": "The barrier for holes is the channel's valence edge less the insulator's, and that for electrons is the insulator's conduction edge less the channel's. By our own rule, the glass's valence edge passes over one filled level for every 20 anions, which in oxides usually puts it 0.2 to 0.7 eV under the highest, and with nitrogen can put it further. Its conduction edge passes over up to as many empty levels that are spread over fewer than ten atoms.", "run_times": ["r²SCAN and HSE06 on the channel's crystal (4 atoms): 11 s on 16 vCPUs (Intel Xeon).", "melt, quench and vibrations of the glass with PET-MAD, 6 runs (108 atoms): 1,815 to 2,124 s each on 4 vCPUs (AMD EPYC).", "r²SCAN relaxation of the glass in the DFT code, 6 runs (108 atoms): 241 to 476 s each on 16 vCPUs (AMD EPYC).", "levels of the glass in the DFT code, once with HSE06 and twice with dielectric-dependent PBE0, 6 runs (108 atoms): 308 to 527 s each on 16 vCPUs (AMD EPYC, Intel Xeon).", "melt and quench of the insulator on the channel with PET-MAD, 10 runs (285 atoms): 1,039 to 3,995 s each on 16 vCPUs (AMD EPYC).", "r²SCAN relaxation of the stack in the DFT code, 10 runs (375 atoms): 354 to 911 s each on 16 vCPUs (AMD EPYC, Intel Xeon)."]}